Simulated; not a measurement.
{"material": "amorphous SiO₂/largely crystalline HfO₂ with an oxide layer of 75% Ce and 25% V", "family": "dipole layers between amorphous silica and largely crystalline hafnia", "design": {"dopant": "V", "codopant": "Ce", "share": 75}, "added_cations_1e14_per_cm2": {"Ce": 5.44, "V": 1.81}, "method": "Learned potentials made this structure. NEP89 quenched the two films, and PET-MAD relaxed them, and then, with every mass set to 25 u, melted the middle of the stack at 5000 K, held it at 3200 K for 4.5 ps, cooled it to 1400 K in 9 ps and then to 100 K, and relaxed it. r²SCAN at 500 eV (PAW, Γ point, dipole correction) then relaxed it for up to 12 steps, towards 0.12 eV/Å. Atoms tagged 0 stayed where the potentials put them, and those tagged 2 moved as one body. The undoped stacks' and crystalline oxides' values were calculated beforehand in the DFT code, with the same PAW files. A threshold shift is the vacuum step of a blank, which is the same stack with a layer of HfO₂, less this stack's.", "check_against_measurements": "This method missed its check: for six elements, differences between mean shifts were 0.32 V off, where 0.25 was allowed and predicting no change gives 0.44. That supports a large change's direction, and not its size. The other quantities are unchecked. No measured shift was compared for Ce. No measured shift was compared for V.", "limits": "There is no silicon channel, gate metal or fixed charge, and the layer was put at the interface by hand. The potentials have no explicit long-range electrostatics. PET-MAD's energies favour large dipoles more than r²SCAN's do, so it probably exaggerates differences between layers. The slab's free faces can set its gap. The melt's height is fixed by an assumed volume for each oxide, which the added thickness mostly repeats.", "note": "This is one small glass. Its step scatters from glass to glass by 0.6 to 1.2 V, depending on the layer, so only the mean of many is a prediction. A state's shares are as the DFT code divides it among the atoms, and another division would give other shares.", "zero_of_the_shifts": "The blank only adds HfO₂ to HfO₂, which should shift nothing, yet its vacuum step lies 0.26 ± 0.05 V from that of the stack with no layer, for an unknown cause. So the zero of these shifts is unsure by about that much, and those from the blank were mostly more negative than the measured ones.", "threshold_shift_of_all_cells_V": {"mean": -0.461, "standard_error": 0.061, "cells": 122, "mean_from_the_stack_with_no_layer": -0.198}, "r2SCAN": {"vacuum_step_hafnia_less_silica_eV": -1.339, "slab_gap_eV": 1.818, "highest_filled_state_shares": {"O": 0.95, "Si": 0.0, "Hf": 0.04, "V": 0.0, "Ce": 0.01}, "lowest_empty_state_shares": {"O": 0.05, "Si": 0.0, "Hf": 0.0, "V": 0.0, "Ce": 0.94}, "threshold_shift_V": -0.049, "largest_force_left_eV_per_angstrom": 0.069, "dopants": {"Ce": {"effective_coordination_number": 5.4, "oxygen_bond_angstrom": 2.263, "share_of_its_oxygens_on_Si": 0.14, "share_of_its_oxygens_on_Hf": 0.83}, "V": {"effective_coordination_number": 4.27, "oxygen_bond_angstrom": 1.74, "share_of_its_oxygens_on_Si": 0.0, "share_of_its_oxygens_on_Hf": 0.78}}, "Si_O_Si_bridges": 44, "oxygens_on_one_Si": 8, "O_O_bonds": 0}, "structure_from_the_learned_potentials": {"cell_angstrom": [10.5, 10.5, 29.0], "elements": "O O O Si O O Si Si O O O O O O Si O O Si Si O O O Si O O Si Si Si Si O O O Si Si O O O O O O O O O Si O Si O O O O O O Si Si Si O Si O Si O Si O O Si O Si Si O O O O O O O Hf O O O Hf O O O Hf O O O O Hf Hf Hf O Hf Hf Hf O Hf Hf O Hf O Hf Hf O O O Hf Hf O O O O O Hf O O O Hf O O O Hf Hf O Hf O Hf Hf O O O O O O O O O Hf O O O O O O O O O O V O O O O O O O Ce Ce Ce O Ce O V O O Ce O O O Ce", "tags": "0010101110110011100001100000111101010111100011001100110001111111000011002121222112111212221121211121112122122111121222122221211111122211222212121111111111111111111111111", "positions_angstrom": [[1.993, 1.491, 8.638], [4.124, 2.274, 7.241], [1.715, 9.355, 11.98], [9.264, 4.665, 5.716], [8.315, 0.923, 10.157], [5.684, 2.677, 5.209], [4.757, 10.158, 9.273], [3.914, 4.025, 10.902], [7.042, 8.032, 12.006], [8.797, 4.752, 7.271], [8.524, 8.909, 9.851], [1.031, 5.706, 9.428], [2.145, 7.383, 7.701], [10.11, 0.345, 8.393], [6.443, 5.53, 10.178], [9.849, 8.031, 12.358], [3.615, 3.553, 9.4], [0.971, 0.713, 7.63], [4.201, 2.12, 5.635], [4.209, 0.537, 5.273], [8.827, 8.846, 5.726], [4.56, 2.854, 11.828], [8.69, 10.314, 9.027], [0.707, 1.694, 6.348], [6.186, 9.282, 5.706], [2.077, 8.446, 6.468], [9.853, 7.606, 6.036], [4.667, 9.713, 6.094], [5.065, 1.337, 11.509], [4.128, 8.195, 12.021], [7.751, 5.288, 11.165], [6.576, 4.531, 8.907], [0.854, 7.152, 8.666], [8.873, 4.101, 10.992], [7.365, 2.613, 7.34], [5.009, 5.238, 10.88], [4.688, 10.034, 7.682], [3.384, 9.576, 9.92], [1.495, 6.729, 11.822], [0.658, 8.215, 9.884], [3.988, 0.309, 12.185], [10.065, 7.369, 7.662], [2.804, 2.816, 5.062], [7.881, 3.848, 8.258], [4.952, 1.17, 9.877], [0.237, 4.715, 19.269], [1.689, 9.894, 7.073], [1.978, 3.761, 7.339], [7.038, 1.401, 19.446], [6.63, 7.01, 9.618], [3.549, 8.567, 5.793], [7.71, 10.076, 7.729], [3.277, 9.465, 11.547], [1.206, 5.37, 11.029], [2.926, 2.761, 8.208], [8.186, 3.61, 5.043], [1.425, 3.113, 5.954], [5.999, 9.42, 9.961], [8.153, 1.323, 11.741], [9.278, 0.768, 12.732], [7.1, 8.345, 10.429], [8.327, 2.936, 11.919], [6.56, 1.071, 12.074], [0.717, 8.139, 11.535], [9.304, 6.249, 5.3], [7.235, 2.443, 5.718], [7.643, 9.903, 6.119], [7.726, 0.898, 5.427], [8.923, 3.568, 9.47], [2.447, 4.422, 11.448], [0.268, 4.088, 5.383], [0.856, 7.983, 5.485], [8.279, 4.845, 23.904], [9.18, 8.361, 20.28], [1.735, 3.092, 23.528], [4.192, 10.068, 18.391], [8.277, 1.346, 23.9], [0.264, 10.093, 22.143], [9.65, 8.342, 22.429], [3.603, 6.058, 18.23], [0.824, 6.08, 18.626], [0.262, 3.094, 22.141], [6.217, 4.604, 15.175], [0.774, 2.885, 14.35], [9.488, 5.002, 20.286], [2.987, 10.1, 21.945], [9.798, 1.802, 16.255], [1.736, 10.093, 23.53], [1.736, 6.592, 23.524], [6.987, 6.593, 23.532], [1.66, 1.462, 19.659], [3.089, 2.917, 19.821], [4.402, 8.345, 22.426], [2.732, 10.156, 19.732], [3.03, 8.345, 23.896], [3.475, 6.224, 16.159], [7.983, 6.654, 19.814], [6.335, 6.109, 13.771], [6.983, 3.092, 23.529], [10.352, 6.058, 14.614], [8.3, 10.296, 19.809], [5.438, 7.876, 13.431], [0.587, 1.344, 23.956], [5.733, 2.718, 15.572], [3.03, 4.842, 23.895], [9.65, 1.343, 22.429], [0.318, 1.359, 18.017], [5.839, 8.347, 23.957], [5.512, 3.092, 22.138], [7.861, 7.746, 15.558], [1.64, 8.312, 19.738], [1.954, 7.752, 16.661], [5.472, 4.898, 18.655], [2.988, 6.595, 21.94], [4.942, 8.116, 17.149], [5.514, 6.595, 22.142], [4.397, 1.342, 22.429], [0.589, 4.846, 23.954], [4.11, 4.686, 14.817], [8.238, 10.094, 21.945], [6.985, 10.093, 23.529], [9.648, 4.844, 22.429], [8.28, 8.343, 23.902], [8.095, 3.111, 19.653], [0.589, 8.34, 23.955], [2.586, 6.464, 19.836], [10.361, 0.988, 14.466], [4.108, 1.285, 20.37], [5.55, 5.581, 16.725], [6.987, 3.501, 17.956], [6.082, 6.847, 19.152], [8.236, 6.593, 21.946], [0.264, 6.593, 22.135], [5.838, 4.843, 23.953], [3.942, 7.686, 14.814], [1.61, 4.4, 20.061], [4.401, 4.843, 22.424], [5.836, 1.343, 23.955], [2.983, 3.089, 21.941], [3.029, 1.345, 23.904], [7.002, 4.772, 20.085], [8.234, 3.097, 21.945], [4.289, 3.197, 18.206], [5.516, 10.094, 22.136], [9.522, 10.191, 18.238], [4.149, 4.806, 20.334], [8.262, 4.583, 14.95], [5.242, 8.484, 18.735], [9.462, 1.478, 20.228], [1.553, 10.173, 17.869], [6.275, 9.496, 14.271], [1.758, 2.437, 17.079], [3.998, 0.945, 16.08], [7.036, 10.38, 16.754], [4.104, 8.235, 20.195], [3.003, 2.879, 15.462], [8.71, 6.622, 13.617], [3.019, 9.562, 16.102], [1.93, 4.874, 16.08], [5.809, 1.572, 17.378], [6.713, 9.221, 19.166], [7.563, 9.401, 15.433], [10.283, 4.704, 11.516], [8.927, 6.804, 18.123], [0.106, 8.186, 18.042], [10.027, 3.504, 18.416], [9.101, 9.957, 15.006], [1.577, 0.147, 14.886], [10.32, 4.198, 15.748]]}, "structure_after_r2SCAN": {"cell_angstrom": [10.5, 10.5, 29.0], "elements": "O O O Si O O Si Si O O O O O O Si O O Si Si O O O Si O O Si Si Si Si O O O Si Si O O O O O O O O O Si O Si O O O O O O Si Si Si O Si O Si O Si O O Si O Si Si O O O O O O O Hf O O O Hf O O O Hf O O O O Hf Hf Hf O Hf Hf Hf O Hf Hf O Hf O Hf Hf O O O Hf Hf O O O O O Hf O O O Hf O O O Hf Hf O Hf O Hf Hf O O O O O O O O O Hf O O O O O O O O O O V O O O O O O O Ce Ce Ce O Ce O V O O Ce O O O Ce", "tags": "0010101110110011100001100000111101010111100011001100110001111111000011002121222112111212221121211121112122122111121222122221211111122211222212121111111111111111111111111", "positions_angstrom": [[1.993, 1.491, 8.638], [4.124, 2.274, 7.241], [1.644, 9.371, 11.967], [9.264, 4.665, 5.716], [8.209, 1.012, 10.05], [5.684, 2.677, 5.209], [4.705, 10.193, 9.261], [3.892, 4.091, 10.869], [6.97, 8.045, 12.001], [8.797, 4.752, 7.271], [8.487, 8.985, 9.898], [1.004, 5.711, 9.439], [2.145, 7.383, 7.701], [10.11, 0.345, 8.393], [6.423, 5.577, 10.13], [9.767, 8.013, 12.28], [3.587, 3.584, 9.388], [0.971, 0.713, 7.63], [4.201, 2.12, 5.635], [4.209, 0.537, 5.273], [8.827, 8.846, 5.726], [4.559, 2.938, 11.796], [8.673, 10.352, 9.01], [0.707, 1.694, 6.348], [6.186, 9.282, 5.706], [2.077, 8.446, 6.468], [9.853, 7.606, 6.036], [4.667, 9.713, 6.094], [4.966, 1.395, 11.464], [4.08, 8.284, 11.938], [7.737, 5.322, 11.127], [6.582, 4.554, 8.888], [0.854, 7.152, 8.666], [8.845, 4.11, 10.978], [7.365, 2.613, 7.34], [4.966, 5.312, 10.78], [4.688, 10.034, 7.682], [3.307, 9.634, 9.87], [1.43, 6.737, 11.849], [0.645, 8.219, 9.871], [3.831, 0.419, 12.116], [10.065, 7.369, 7.662], [2.804, 2.816, 5.062], [7.881, 3.848, 8.258], [4.883, 1.213, 9.837], [-0.157, 4.646, 18.971], [1.689, 9.894, 7.073], [1.978, 3.761, 7.339], [6.679, 1.312, 19.095], [6.641, 7.06, 9.588], [3.549, 8.567, 5.793], [7.71, 10.076, 7.729], [3.192, 9.534, 11.492], [1.169, 5.383, 11.036], [2.926, 2.761, 8.208], [8.186, 3.61, 5.043], [1.425, 3.113, 5.954], [5.936, 9.459, 9.978], [8.028, 1.351, 11.637], [9.125, 0.7, 12.588], [7.052, 8.4, 10.42], [8.254, 2.951, 11.886], [6.458, 1.102, 12.01], [0.665, 8.145, 11.514], [9.304, 6.249, 5.3], [7.235, 2.443, 5.718], [7.643, 9.903, 6.119], [7.726, 0.898, 5.427], [8.929, 3.581, 9.464], [2.426, 4.457, 11.446], [0.268, 4.088, 5.383], [0.856, 7.983, 5.485], [7.882, 4.735, 23.534], [8.816, 8.248, 19.925], [1.338, 2.982, 23.158], [3.816, 9.899, 18.066], [7.88, 1.236, 23.53], [-0.133, 9.984, 21.773], [9.253, 8.233, 22.06], [3.229, 5.932, 17.876], [0.439, 5.948, 18.229], [-0.135, 2.985, 21.771], [5.857, 4.44, 14.802], [0.352, 2.831, 14.303], [9.083, 4.976, 19.946], [2.59, 9.99, 21.575], [9.494, 1.722, 16.191], [1.339, 9.983, 23.16], [1.339, 6.482, 23.154], [6.59, 6.483, 23.162], [1.218, 1.212, 19.629], [2.612, 2.765, 19.338], [4.005, 8.235, 22.057], [2.342, 10.01, 19.435], [2.633, 8.235, 23.526], [3.124, 6.08, 15.844], [7.563, 6.603, 19.464], [5.964, 5.891, 13.391], [6.586, 2.982, 23.159], [9.843, 6.281, 14.818], [7.883, 10.169, 19.458], [5.268, 7.783, 13.398], [0.19, 1.234, 23.586], [5.78, 2.484, 15.197], [2.633, 4.732, 23.525], [9.253, 1.233, 22.059], [-0.086, 1.24, 17.983], [5.442, 8.237, 23.587], [5.115, 2.982, 21.769], [7.046, 7.694, 14.957], [1.235, 8.158, 19.397], [1.675, 7.684, 16.367], [5.099, 4.787, 18.311], [2.592, 6.485, 21.571], [4.602, 7.985, 16.802], [5.118, 6.485, 21.772], [4.0, 1.232, 22.059], [0.192, 4.736, 23.584], [3.719, 4.397, 14.643], [7.841, 9.984, 21.576], [6.588, 9.983, 23.159], [9.251, 4.734, 22.059], [7.883, 8.233, 23.532], [7.709, 3.047, 19.327], [0.192, 8.231, 23.585], [2.204, 6.318, 19.49], [10.004, 0.928, 14.403], [3.725, 1.21, 19.944], [5.21, 5.453, 16.351], [6.672, 3.446, 17.624], [5.665, 6.72, 18.783], [7.84, 6.483, 21.576], [-0.133, 6.483, 21.765], [5.441, 4.733, 23.584], [3.63, 7.536, 14.538], [1.195, 4.33, 19.788], [4.004, 4.733, 22.055], [5.439, 1.233, 23.585], [2.586, 2.979, 21.572], [2.632, 1.235, 23.535], [6.605, 4.691, 19.763], [7.837, 2.987, 21.575], [3.986, 3.098, 17.786], [5.119, 9.984, 21.766], [9.156, 10.032, 17.94], [3.74, 4.662, 19.943], [7.944, 4.526, 14.642], [4.852, 8.362, 18.402], [9.097, 1.372, 19.822], [1.194, 10.1, 17.616], [5.754, 9.709, 14.072], [1.519, 2.459, 17.432], [3.622, 0.967, 15.838], [6.603, 10.108, 16.642], [3.701, 8.089, 19.836], [2.431, 2.756, 15.382], [8.438, 6.674, 13.397], [2.75, 9.478, 15.88], [1.509, 4.754, 15.847], [5.506, 1.546, 17.043], [6.315, 9.027, 19.021], [7.045, 9.413, 15.161], [10.249, 4.704, 11.529], [8.516, 6.721, 17.756], [-0.254, 8.075, 17.687], [9.601, 3.447, 18.147], [8.646, 9.88, 14.834], [1.243, 0.175, 14.791], [9.806, 4.256, 15.647]]}, "run_times": ["melt and quench of 2 cells with the learned potential PET-MAD, 64 runs (169 atoms): 2,076 to 7,426 s each on 4 vCPUs (AMD EPYC, Intel Xeon).", "r²SCAN relaxation, 126 runs (169 atoms): 527 to 4,284 s each on 16 vCPUs (AMD EPYC, Intel Xeon).", "HSE06 single point, 4 runs (169 atoms): 1,064 to 1,341 s each on 16 vCPUs (AMD EPYC, Intel Xeon).", "r²SCAN relaxation, with no result as it passed its time limit: 21,604 s on 16 vCPUs (Intel Xeon)."]}